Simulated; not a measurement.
{"formula": "Fe2RhPd", "space_group": "P4/mmm", "property": "plasma frequency and Fermi velocity", "method": {"name": "r²SCAN", "program": "The DFT code and BoltzTraP2 26.3.1", "known_error": "In our tests on 28 metals, its plasma frequencies missed the measured ones by 13% in the median and were mostly too high, most of all in the magnets Fe and FeSn, at 1.7 and 2.6 times the measured."}, "notes": ["BoltzTraP2 interpolated the bands from 336 irreducible k-points. The sums over the Fermi surface are at 300 K, without spin–orbit coupling. The plasma frequency is Drude's, unscreened. All electrons are taken to have one mean free path λ, which isn't calculated. Correlations that make electrons heavier are left out.", "These are the figures of the magnetic order that is given, and can change much with that order.", "The remaining notes are on the crystal's structure and ground state.", "r²SCAN puts the magnetic metals Cr, Fe and Co too low in energy beside many of their compounds, so one that has been made can seem unstable, most of all where that element is among its competing phases.", "r²SCAN can give a metal moments that are too large, or that the real one lacks, and can choose the wrong order."], "caution": "The crystal's structure or ground state is in some doubt; see the notes after the results.", "structure": {"cell": {"a": 4.003, "c": 3.402}, "sites": [["Fe", "2e", 0, 0.5, 0.5], ["Rh", "1a", 0, 0, 0], ["Pd", "1c", 0.5, 0.5, 0]], "relaxed_in": "r²SCAN", "starting_structure": "a calculated one from the Alexandria database"}, "values": {"plasma_frequency_eV": 6.15, "rms_fermi_velocity_1e5_m_per_s": 5.06, "resistivity_times_mean_free_path_1e-16_ohm_m2": 8.77, "lowest_plasma_frequency_eV": 5.86, "highest_plasma_frequency_eV": 6.68, "resistivity_times_mean_free_path_along_best_axis_1e-16_ohm_m2": 7.62, "resistivity_times_mean_free_path_along_worst_axis_1e-16_ohm_m2": 9.5, "spin_polarisation_of_current_percent": 48}, "ground_state": {"method": "r²SCAN", "program": "dft", "energy_above_hull_meV_per_atom": 67, "magnetic_order": "ferromagnetic"}, "notes_on_the_results": {"notes": ["The plasma frequency is 5.86 eV in the ab plane and 6.68 along c, with a root mean square of 6.15.", "The resistivity times λ is 9.50 × 10⁻¹⁶ Ω m² in the ab plane and 7.62 along c, with a harmonic mean of 8.77.", "The mean plasma frequency is 5.28 eV for the majority spin and 3.14 eV for the minority spin, which add in squares. In these sums the two spins have 0.11 and 0.66 states per eV and atom, with root-mean-square velocities of 11.7 and 2.79 × 10⁵ m/s. With one relaxation time, the current's spin polarisation is 48%, in favour of the majority spin.", "The remaining notes are on the crystal's structure and ground state.", "The ground state leaves out spin–orbit coupling, which is strong on Rh, and can change or remove the moments, and with them the order and any gap."]}, "run_times": {"this_property": ["r²SCAN single point with band energies (4 atoms, 3,744 k-points, bands at 135 k-points, spin-polarised): 26 s on 4 vCPUs (Intel Xeon).", "r²SCAN single point with band energies, 2 runs (4 atoms, 3,744 k-points, spin-polarised): 13 s (bands at 336 k-points) and 23 s (bands at 320 k-points) on 16 vCPUs (Intel Xeon).", "BoltzTraP2, band interpolation and Boltzmann transport, 2 runs (4 atoms, 12 bands): 23 s (336 irreducible k-points) and 24 s (135 irreducible k-points) on 4 vCPUs (Intel Xeon).", "Together these used 14 vCPU-minutes."]}}